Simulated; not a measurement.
{"formula": "CaGa2O4", "space_group": "P2_1/c", "property": "refractive index and optical absorption", "method": {"name": "r²SCAN by independent particles, moved to HSE06's gap, without excitons, local fields, phonons or spin–orbit coupling", "program": "dft", "known_error": "In our tests on 54 crystals with direct gaps over 1.2 eV, it missed the refractive index measured below the gap by 3% on average, while Abbe numbers were about a quarter too high, and absorption near the edge was often only half the measured."}, "notes": ["The remaining notes are on the crystal's structure and ground state.", "The gap in r²SCAN is typically 20 to 30% too narrow, by our tests."], "structure": {"cell": {"a": 7.967, "b": 8.807, "c": 10.588, "beta": 94.86}, "sites": [["Ca", "4e", -0.0009, 0.2127, 0.1297], ["Ca", "4e", 0.4615, 0.236, 0.1468], ["Ga", "4e", 0.1749, 0.554, 0.1392], ["Ga", "4e", 0.2356, 0.059, 0.3698], ["Ga", "4e", 0.2898, 0.6096, 0.6177], ["Ga", "4e", 0.3011, 0.0951, 0.8907], ["O", "4e", 0.029, 0.5285, 0.825], ["O", "4e", 0.1362, 0.7426, 0.0702], ["O", "4e", 0.2085, 0.0703, 0.044], ["O", "4e", 0.2317, 0.2454, 0.2856], ["O", "4e", 0.2753, 0.0848, 0.5411], ["O", "4e", 0.2752, 0.587, 0.303], ["O", "4e", 0.3723, 0.5633, 0.7819], ["O", "4e", 0.4871, 0.6639, 0.5525]], "relaxed_in": "r²SCAN", "starting_structure": "a measured one from the Crystallography Open Database"}, "values": {"refractive_index_at_long_wavelengths": 1.76, "electronic_permittivity": 3.08, "refractive_index_at_589_nm": 1.78, "refractive_index_at_589_nm_by_polarisation": {"at 7° from a": 1.76, "along b": 1.79, "nearly perpendicular to the ab plane": 1.8}, "birefringence_at_long_wavelengths": 0.041, "birefringence_at_589_nm": 0.043, "abbe_number": 43, "onset_of_direct_absorption_at_1_per_μm_eV": 4.94, "onset_above_band_gap_eV": 0.05, "onset_of_direct_absorption_at_10_per_μm_eV": 5.54, "direct_absorption_at_589_nm_per_μm": 0, "efficiency_of_an_ideal_solar_cell_0.5_μm_thick_by_direct_absorption_percent": 0.0}, "measured": ["Measured on Ca(GaO2)2 (phase not stated): refractive index 1.778 (at 589 nm, greatest principal value).", "Measured on Ca(GaO2)2 (phase not stated): refractive index 1.751 (at 589 nm, least principal value)."], "ground_state": {"method": "r²SCAN", "program": "dft", "energy_above_hull_meV_per_atom": 1, "magnetic_order": "none"}, "notes_on_the_results": {"notes": ["Every transition is moved up by 1.09 eV, which makes the least direct gap 4.88 eV, as in HSE06. That is also its band gap.", "The transition across r²SCAN's least direct gap, at Γ, is allowed: its Kane energy 2|p|²/m is 2.05 eV, as a mean over polarisations. That is summed over the 2 transitions within about 0.03 eV of the lowest. Another strong transition lies only 0.08 eV higher, and isn't counted.", "The polarisations' onsets lie close together: their spread, from where one reaches 1 per μm to where all do, is 0.08 eV.", "Up to 12 eV, the mean ε₂, smoothed, has a peak of 3.6 at 9.4 eV.", "The onsets share the error of HSE06's gap. In our tests on crystals other than halides to which it gave 4 to 6 eV, HSE06 missed 14 measured band gaps by 0.4 eV on average, nearly always too narrow, and 28 edges of absorption by as much, either way."]}, "run_times": {"this_property": ["HSE06 single point (56 atoms, 8 k-points): 26 s on 32 vCPUs (AMD EPYC).", "r²SCAN single point with independent-particle optics, 2 runs (56 atoms, 24 k-points): 43 s (1 k-point for the optics, 134 empty bands) and 18 min (201 empty bands) on 16 vCPUs (AMD EPYC).", "Together these used 5.2 vCPU-hours."]}}